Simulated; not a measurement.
{"formula": "CaY2Cu9", "space_group": "R-3m", "property": "electric field gradients and quadrupole couplings", "method": {"name": "r²SCAN", "program": "dft", "known_error": "In our tests on 74 crystals, 83 quadrupole couplings of various elements lay typically 10% from the measured ones, and within 25% four times in five, though small ones can be far off."}, "notes": ["The gradients are for atoms at rest. Vzz is the tensor's principal value of largest size. A coupling is the size of eQVzz/h, for the isotope's tabulated quadrupole moment Q (Stone, IAEA, INDC(NDS)-0833, 2021). A site's number counts its element's sites in the structure's order."], "caution": "Some of these results are doubtful; see the notes after them.", "structure": {"cell": {"a": 5.123, "c": 24.81}, "sites": [["Ca", "3a", 0, 0, 0], ["Y", "6c", 0, 0, 0.141], ["Cu", "3b", 0, 0, 0.5], ["Cu", "6c", 0, 0, 0.3324], ["Cu", "18h", 0.1663, 0.8337, 0.4151]], "relaxed_in": "r²SCAN", "starting_structure": "a calculated one from the Alexandria database"}, "values": {"sites": {"Ca": {"Vzz_1e21_V_per_m2": 2.72, "asymmetry": 0.0, "isotope": "43Ca", "quadrupole_coupling_size_MHz": 2.68, "highest_NQR_line_MHz": 0.575}, "Y": {"Vzz_1e21_V_per_m2": -0.09, "asymmetry": 0.0}, "Cu1": {"Vzz_1e21_V_per_m2": -3.63, "asymmetry": 0.0, "Vzz_axis": "along c", "isotope": "63Cu", "quadrupole_coupling_size_MHz": 19.3, "highest_NQR_line_MHz": 9.64}, "Cu2": {"Vzz_1e21_V_per_m2": -2.94, "asymmetry": 0.0, "Vzz_axis": "along c", "isotope": "63Cu", "quadrupole_coupling_size_MHz": 15.6, "highest_NQR_line_MHz": 7.81}, "Cu3": {"Vzz_1e21_V_per_m2": 4.7, "asymmetry": 0.58, "Vzz_axis": "at right angles to c", "isotope": "63Cu", "quadrupole_coupling_size_MHz": 25.0, "highest_NQR_line_MHz": 13.2}}}, "ground_state": {"method": "r²SCAN", "program": "dft", "energy_above_hull_meV_per_atom": 40, "magnetic_order": "none"}, "notes_on_the_results": {"notes": ["By Löwdin's projections, Cu1's d orbitals hold 9.71 electrons, and dxy + dx²−y² − (dxz + dyz)/2 − dz² is −0.02, with z along the axis of Vzz; Cu2's d orbitals hold 9.78 electrons, and dxy + dx²−y² − (dxz + dyz)/2 − dz² is +0.02, with z along the axis of Vzz; Cu3's d orbitals hold 9.74 electrons, and dxy + dx²−y² − (dxz + dyz)/2 − dz² is +0.01, with z along the axis of Vzz. These counts move charge from anions to cations, so they compare only between sites with like neighbours, and to about 0.03 electron. A positive imbalance makes Vzz more positive, but uneven p orbitals, which aren't counted, often outweigh it.", "At Ca and Y, a coarser mesh of k-points may change the gradient by up to a quarter, or by 0.04 × 10²¹ V/m² where it is small."]}, "run_times": {"this_property": ["r²SCAN single point with electric field gradients (12 atoms, 1,323 k-points): 16 s on 16 vCPUs (AMD EPYC).", "r²SCAN single point with electric field gradients (12 atoms, 500 k-points): 22 s on 4 vCPUs (AMD EPYC).", "r²SCAN single point (12 atoms, 500 k-points): 28 s on 4 vCPUs (AMD EPYC).", "Together these used 7.6 vCPU-minutes."]}}